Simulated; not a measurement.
{"conductor": "TaN (rock salt)", "space_group": "Fm-3m (225)", "shape": "a free-standing wire along [100]", "atoms_in_the_bare_cut's_repeat": "Ta6N6", "nominal_diameter_nm_at_r²SCAN's_lattice": 0.61, "series": ["The wires of TaN (rock salt) along [100]"], "about": "The ballistic conductance counts the channels that are open along the current, with the atoms at rest. It's the most that this perfect periodic structure could pass, with ideal contacts, and isn't a resistivity: a real line conducts far less once it's longer than a mean free path, and roughness can scatter its surface's states most.", "method": "Plane-wave PAW DFT in VASP, in r²SCAN, PBEsol, RPBE and PBEsol+SOC, at 450 eV, with the datasets N and Ta_pv, about 11 Å of vacuum and no dipole correction. The structure is r²SCAN's, and in PBEsol and RPBE it's scaled evenly to that method's own bulk volume, without being relaxed again. PBEsol+SOC adds spin–orbit coupling to PBEsol's converged potential, without further self-consistency. The self-consistent run, which gives the work function, has a Gaussian smearing of 0.06 eV, and k-points that span 60 Å or more. In its fixed potential we took the bands and their slopes at 60 k-points in r²SCAN, on a mesh that is 4 times as fine near the Fermi level. Our own script then continued each level linearly across its cell of that mesh, found the chemical potential at 300 K, and averaged the number of open channels over the electrons' energies. The bulk's values are calculated likewise, along the same direction. The nominal diameter and cross-section are those of a cylinder that holds the conductor's atoms at the bulk's mean volume for an atom. The excess energy is at 0 K, over as much of the bulk crystal as its atoms make. 1 fΩ m² is 10⁻¹⁵ Ω m², and one quantum is 77.5 µS.", "structure_found_by": "Of the round cuts of about this diameter through the crystal, we took the one that breaks the fewest bonds for its girth and keeps near the formula, by a count of bonds and not by DFT. It keeps r²SCAN's bulk lattice along its axis, in the shortest repeat. PBEsol relaxed all its atoms, both as cut and from a shaken start with no symmetry. The shaken one ended no lower, to within 5 meV, so r²SCAN then relaxed the other. Longer repeats and other packings weren't searched, so it needn't be the lowest form, and a real wire might reconstruct or break up. r²SCAN's relaxation has 0.1 eV of smearing, and k-points that span 80 Å or more. With those it also tried a start with parallel moments and one with mixed signs. No moment of 0.1 μB stayed that lowers the cell by 3 meV, so the final runs start with no spin. r²SCAN was also searched again with its final run's settings, from parallel and mixed moments, and the lowest settled state is taken if it's over 3 meV lower, in that method alone and with no further relaxation.", "tests": "Our sums gave free electrons' exact conductance within 1% in one, two and three dimensions, but they can miscount at a node or a small gap, usually upwards, unless the mesh there is very fine. Several metals' bulk conductances are within about 1% of those that a second code, our DFT code, gave by another method, and CoSi's and CuAl2's within 3%. A finer mesh moved most tested bulks' by at most about 1%. In six wires, of Cu, Ru, Mo, NiAl, CoSi and NbAs, a cutoff of 600 eV, 5 Å more vacuum or denser k-points in the self-consistent run moved r²SCAN's conductance by at most 1.3%, its excess energy by 0.2% and its work function by 0.09 eV (2%). Two other settings matter more. ", "lab_check": "The conductance hasn't been checked against measurements. The work functions missed our check, on 24 clean faces of ten elements, in films of 1.5 nm or more, against Derry, Kern and Worth's recommended values (as arXiv:1902.07811 quotes them). On average r²SCAN's were 0.28 eV (5.9%) off, PBEsol's 0.20 eV (4.2%) and RPBE's 0.41 eV (8.7%), mostly too low, where our mark was 5%. Their changes between faces were 38 to 43% off, against a mark of 35%, though about 89% had the right sign.", "doubts": ["Some of these results are doubtful; see the notes after them."], "results": {"r²SCAN": {"ballistic_conductance_along": {"[100]": {"in_quanta_of_2e2_over_h": 4.12, "per_area_of_the_cross_section_per_fOhm_m2": 1.1, "the_bulk's_per_fOhm_m2": 1.49, "over_the_bulk's": 0.74, "quanta_with_the_chemical_potential_shifted_by_eV": {"-0.2": 5.79, "-0.1": 5.06, "+0.1": 5.15, "+0.2": 5.07}, "conductivity_over_the_bulk's_if_all_states_had_one_lifetime": 0.646}}, "density_of_states_at_the_chemical_potential_per_eV_and_atom_of_the_conductor": 0.29, "the_bulk's_density_of_states": 0.388, "work_function_eV": 3.3, "excess_energy_eV_per_atom": 0.666, "excess_energy_per_nominal_surface_J_m2": 1.52}, "PBEsol": {"lengths_scaled_by": 0.9947, "ballistic_conductance_along": {"[100]": {"in_quanta_of_2e2_over_h": 4.18, "per_area_of_the_cross_section_per_fOhm_m2": 1.13, "the_bulk's_per_fOhm_m2": 1.5, "over_the_bulk's": 0.752, "quanta_with_the_chemical_potential_shifted_by_eV": {"-0.2": 5.5, "-0.1": 5.06, "+0.1": 5.12, "+0.2": 4.98}, "conductivity_over_the_bulk's_if_all_states_had_one_lifetime": 0.636}}, "density_of_states_at_the_chemical_potential_per_eV_and_atom_of_the_conductor": 0.417, "the_bulk's_density_of_states": 0.391, "work_function_eV": 3.41, "excess_energy_eV_per_atom": 0.76, "excess_energy_per_nominal_surface_J_m2": 1.76}, "RPBE": {"lengths_scaled_by": 1.0086, "ballistic_conductance_along": {"[100]": {"in_quanta_of_2e2_over_h": 4.19, "per_area_of_the_cross_section_per_fOhm_m2": 1.1, "the_bulk's_per_fOhm_m2": 1.45, "over_the_bulk's": 0.757, "quanta_with_the_chemical_potential_shifted_by_eV": {"-0.2": 5.59, "-0.1": 5.19, "+0.1": 5.18, "+0.2": 5.01}, "conductivity_over_the_bulk's_if_all_states_had_one_lifetime": 0.647}}, "density_of_states_at_the_chemical_potential_per_eV_and_atom_of_the_conductor": 0.393, "the_bulk's_density_of_states": 0.413, "work_function_eV": 3.24, "excess_energy_eV_per_atom": 0.497, "excess_energy_per_nominal_surface_J_m2": 1.12}, "PBEsol+SOC": {"lengths_scaled_by": 0.9947, "ballistic_conductance_along": {"[100]": {"in_quanta_of_2e2_over_h": 4.14, "per_area_of_the_cross_section_per_fOhm_m2": 1.12, "the_bulk's_per_fOhm_m2": 1.41, "over_the_bulk's": 0.791, "quanta_with_the_chemical_potential_shifted_by_eV": {"-0.2": 3.62, "-0.1": 3.55, "+0.1": 4.45, "+0.2": 4.81}, "conductivity_over_the_bulk's_if_all_states_had_one_lifetime": 0.617}}, "density_of_states_at_the_chemical_potential_per_eV_and_atom_of_the_conductor": 0.502, "the_bulk's_density_of_states": 0.39}}, "agreement_on_the_conductance_per_area": {"[100]": {"range_across_methods_as_percent_of_their_mean": 3, "it_is": "below the bulk's in every method"}}, "inside_the_wire": {"about": "In r²SCAN. The shares of the conductance along [100] weigh each state by its projections on the atoms' spheres, which favour d orbitals.", "a_bond_joins_atoms_of_the_ideal_cut_within_A": 2.64, "percent_of_the_bulk's_bonds_lost": 28, "mean_change_in_a_bond's_length_percent": 1.8, "widest_distance_across_between_nuclei_A": 4.9, "percent_of_atoms_that_lost_a_bond": 100, "percent_of_the_conductance_on_those": 100}, "structure_in_r²SCAN": {"repeat_A": [[4.3996, 0.0, 0.0]], "currents'_directions": {"[100]": [1.0, 0.0, 0.0]}, "atoms_A": [["Ta", 0.0, 3.148, 6.057], ["N", 2.2, 2.673, 5.582], ["Ta", 2.2, 4.802, 7.712], ["N", 0.0, 5.277, 8.188], ["Ta", 2.2, 1.984, 7.499], ["N", 0.0, 1.676, 7.68], ["Ta", 2.199, 4.59, 4.894], ["N", 0.0, 4.771, 4.587], ["Ta", 0.0, 5.966, 6.271], ["N", 2.199, 6.274, 6.089], ["Ta", 0.0, 3.36, 8.875], ["N", 2.2, 3.179, 9.183]]}, "notes_on_the_results": {"doubts": ["Ideal rock-salt TaN, our reference, is unstable: the interior of its thicker (100) and (110) films relaxed away from it. Such a distortion may be part of this wire's differences from the bulk.", "An atom moved by 0.7 Å from the ideal cut, so this has partly rebuilt itself, and may no longer have the named faces or the crystal's packing."]}, "run_times": ["r²SCAN relaxation of a bulk crystal, in VASP, 2 runs (2 atoms): 19 to 34 s each on 16 vCPUs (AMD EPYC, Intel Xeon).", "r²SCAN bands of a bulk crystal, in VASP (2 atoms): 285 s on 16 vCPUs (Intel Xeon).", "PBEsol relaxation of a bulk crystal, in VASP, 2 runs (2 atoms): 20 to 42 s each on 16 vCPUs (AMD EPYC, Intel Xeon).", "PBEsol bands of a bulk crystal, in VASP (2 atoms): 101 s on 16 vCPUs (Intel Xeon).", "RPBE relaxation of a bulk crystal, in VASP, 2 runs (2 atoms): 15 to 23 s each on 16 vCPUs (AMD EPYC).", "RPBE bands of a bulk crystal, in VASP (2 atoms): 81 s on 16 vCPUs (AMD EPYC).", "PBEsol bands with spin–orbit coupling of a bulk crystal, in VASP (2 atoms): 402 s on 16 vCPUs (Intel Xeon).", "PBEsol relaxation of a wire, in VASP, 2 runs (12 atoms): 347 to 645 s each on 16 vCPUs (AMD EPYC).", "r²SCAN relaxation of a wire, in VASP (12 atoms): 612 s on 16 vCPUs (AMD EPYC).", "r²SCAN single point of a wire, in VASP, 4 runs (12 atoms): 228 to 524 s each on 16 vCPUs (AMD EPYC, Intel Xeon).", "r²SCAN bands of a wire, in VASP (12 atoms): 544 s on 16 vCPUs (AMD EPYC).", "r²SCAN single point of a bulk crystal, in VASP (2 atoms): 60 s on 16 vCPUs (AMD EPYC).", "PBEsol bands of a wire, in VASP (12 atoms): 332 s on 16 vCPUs (AMD EPYC).", "PBEsol single point of a bulk crystal, in VASP (2 atoms): 18 s on 16 vCPUs (AMD EPYC).", "RPBE bands of a wire, in VASP (12 atoms): 416 s on 16 vCPUs (AMD EPYC).", "RPBE single point of a bulk crystal, in VASP (2 atoms): 12 s on 16 vCPUs (Intel Xeon).", "PBEsol bands with spin–orbit coupling of a wire, in VASP (12 atoms): 1,720 s on 16 vCPUs (AMD EPYC)."]}